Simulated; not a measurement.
{"formula": "Na3Tl3MnCl8", "space_group": "R-3m", "property": "Bader charges", "method": {"name": "r²SCAN+U+rVV10 (U = 1.7 eV on Mn), with Bader's analysis of the density", "program": "our DFT code", "known_error": "In our tests on over 100 crystals, our DFT code's and VASP's mean charges of an element differed by 0.01 e in the median, and by about 0.3 e at most, in perchlorates, where our DFT code's match a calculation with all the electrons."}, "notes": ["A Bader charge is not an oxidation state: in a salt it's usually smaller, and in an alloy it also counts how the atoms share the space.", "Our own script averages the atoms' charges, and gives any maximum of the density on a bond between two like atoms of a non-metal or metalloid to those atoms.", "The values leave out spin–orbit coupling.", "The remaining notes are on the crystal's structure and ground state.", "In our tests on five chlorides and bromides, the gap in r²SCAN with a U was up to 1.5 eV too narrow.", "With spin–orbit coupling a gap in r²SCAN+U+rVV10 is usually too narrow, so it needn't be nearer the real one than the gap without.", "r²SCAN+U+rVV10 can choose the wrong magnetic order, or give one to a crystal that really has none."], "caution": "The crystal's structure or ground state is in some doubt; see the notes after the results.", "values": {"mean_charges_e": {"Na": 0.88, "Tl": 0.73, "Mn": 1.46, "Cl": -0.79}, "mean_basin_volumes_Å3": {"Na": 9.2, "Tl": 31.1, "Mn": 11.6, "Cl": 32.3}}, "structure": {"cell": {"a": 7.989, "c": 22.167}, "sites": [["Na", "9d", 0.5, 0, 0.5], ["Tl", "9e", 0.5, 0, 0], ["Mn", "3b", 0, 0, 0.5], ["Cl", "6c", 0, 0, 0.2359], ["Cl", "18h", 0.1539, 0.8461, 0.5651]], "relaxed_in": "r²SCAN+U+rVV10 (U = 1.7 eV on Mn)", "starting_structure": "a calculated one from the Alexandria database"}, "ground_state": {"method": "r²SCAN+U+rVV10", "program": "our DFT code", "energy_above_hull_meV_per_atom": 39, "magnetic_order": "antiferromagnetic", "kind_of_order_is_decided_in_this_method": false}, "notes_on_the_results": {"notes": ["The basins leave out 4% of the cell, where the density is under 0.001 electrons per bohr³.", "The remaining notes are on the crystal's structure and ground state.", "The magnetic order is undecided, since the lowest states are too close to rank with confidence. The spins lie 8.0 Å or more apart and hardly couple, so they would be paramagnetic at all but the lowest temperatures.", "The ground state's band edges weren't searched for again with spin–orbit coupling, so its gap with that may be too wide."]}, "run_times": {"this_property": ["Our DFT code, r²SCAN+U+rVV10 single point with Bader charges (30 atoms, 64 k-points, spin-polarised): 88 s on 16 vCPUs (Intel Xeon)."]}}